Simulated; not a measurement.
{"title": "A matched pair for the selective deposition of SiO₂: SiH₃(NiPr₂), with no inhibitor, on Ru(0001) and on SiO₂", "precursor": "SiH₃(NiPr₂) [(diisopropylamino)silane]", "series": ["Selective deposition: SiH₃(NiPr₂) [(diisopropylamino)silane], with no inhibitor, on two surfaces. The first is each member in turn, and the second is amorphous SiO₂ with 4.1 OH per nm²", "Selective deposition: each precursor, with no inhibitor, on two surfaces. The first is bare Ru(0001), and the second is amorphous SiO₂ with 4.1 OH per nm²"], "method": "Plane-wave PAW DFT, on periodic slabs. Learned potentials quenched any glass and proposed the poses and paths, and r²SCAN+rVV10 refined the lowest, so it gives the structures, bond lengths and charges. The other functionals' energies are single points on those structures, with hybrids only where the slab has a gap. A lower pose or path may exist, and only a few sorts of first reaction were searched.", "known_errors": "Such calculations failed our test of whether they predict a measured selectivity. A kinetic rule, which we fixed beforehand, turned their energies into a call of growth on one surface, on the other, or with no selectivity. It was right for 22 of 50 published cases (44%), where always saying “no selectivity” is right for 25. Of the 25 selective cases it got 6 and had 3 backwards, and it called 9 of the other 25 selective. Where all the functionals agreed it was right for 19 of 38. On 24 further cases it got 11, as does that same guess. This tests the slabs, the energies and that rule together, and says nothing of any one energy's accuracy. The simpler comparisons of rates that are given here weren't tested themselves, and neither they nor the methods' agreement should be read as a forecast of whether or where a film grows. Each surface is one small, ideal patch, which is taken to stay as it is. A rate is that of the most reactive site that was found, however scarce, so a face with few such sites can seem as reactive as one with many. Steps, grain boundaries, dirt, later reactions, the precursor's decomposition in the gas and the growth of nuclei are left out, so a ratio of first steps' rates isn't a film's selectivity. This method's transition states missed our check against measurements: r²SCAN+rVV10 put 18 of 19, mostly of small molecules on silicon and metals, lower against the gas than experiments do, and was off by 0.38 eV on average (76% of their mean size, or 3.7 decades in a rate at 250 °C), and rev-vdW-DF2 by 0.30 eV (59%). A second check judged r²SCAN+rVV10's mean errors by pass marks that we fixed beforehand. Its measurements are mostly of small molecules, and its desorptions mostly of weakly bound ones, near 200 K. The 55 free-energy barriers to desorption from metals were 22% off, mostly too high, which passes, but is no better than guessing one value for all (rev-vdW-DF2 was 30% off, mostly too low, and misses). Without Au and Ag r²SCAN+rVV10's error is 32%, which would miss. The 31 on bare oxides and graphite were 18% off, which passes (rev-vdW-DF2 was 29% off, and misses). The 20 prefactors of desorption were 1.5 decades off, mostly too high, which only just passes, but is no better than guessing one value for all. The 16 free-energy barriers to a first reaction on metals were 26% off, mostly too low, which misses (rev-vdW-DF2 was 26% off, mostly too low, and misses). The 14 free-energy barriers to a layer's decomposition on metals were 51% off, mostly too high, which misses, and is no better than guessing one value for all (rev-vdW-DF2 was 50% off, and misses). The worst was four times too high, in a perfect layer that left its fragments no free site, and 3 more layers gave no value. The 10 chances that a precursor reacts at a collision were 4.2 decades off, too high in 8, which misses, and is no better than guessing one value for all (rev-vdW-DF2 was 4.0 decades off, too high in 8, and misses). About half of those references are our estimates from the dose that saturates a face, whereas the calculation is for its best site. The 12 chances that H₂ or CH₄ reacts at a collision with a metal were 1.6 decades off, too high in 12, which passes (rev-vdW-DF2 was 1.0 decades off, too high in 10, and passes). The 43 full layers' densities were 27% off, which misses. On metals the outcome was right for 42 of 43 molecules that react on heating, and 18 of 27 that leave whole, which misses. Another 5 of its slowest cases hadn't ended. No rate was checked for a precursor of Mo, Ru or Hf, on a native oxide, or for any precursor on a layer. The SiO₂ slab isn't in its lowest form. The values here count from the slab as it was prepared, unless they say otherwise.", "definitions": "Energies are electronic ones, in eV, with no zero-point term. A binding energy, a top and a reaction energy count from the surface and the molecule apart, and are negative where they lie lower. A reaction's top is its highest saddle, or what stands in for one, and its products may lie higher still. Its barrier is that top above the whole molecule's bound state, as it's given. No barrier was searched between that state and the gas or a path's start, so the desorption barrier is taken as the binding's size. A reaction's values are those of the site where its path was followed, and its product may lie lower at another. A table of the fastest reaction's rates takes each method's own fastest at each temperature. A star marks what is bound to the surface, and ·H a molecule or ligand that has taken up a hydrogen.", "rates": {"about": "Rates are by transition-state theory, from each named method's energies on r²SCAN+rVV10's structures, with a value for each temperature. The spread is the range of the methods' logarithms. rev-vdW-DF2 and optB88-vdW are close kin, so their agreement shows little. Gases are ideal, with their translation, rigid rotation, symmetry number and spin. Calculated vibrations are r²SCAN+rVV10's harmonic ones, of the whole molecule and of the surface's light atoms that it engages. A small imaginary one counts as real, and any under 50 cm⁻¹ is raised to that. Estimated vibrations come from a rule of ours, which turns a gas's rigid motions into soft vibrations and is fitted to calculated ones, so their prefactors are only typical ones. On 919 calculated states, most of them outside that fit, it misses the free energy's thermal part by 12% on average (about 13-fold in a rate at 280 °C), and by far more with bulky ligands, so it's shifted to match a like calculated state where there is one. Every site is taken to cover 0.2 nm², to match the calculated one, to ignore its neighbours and to trap each molecule that strikes it while it's empty. Desorption follows from that by detailed balance. “At once” marks a constant over kT/h, about 10¹³ s⁻¹, where this theory fails and no spread is given. A reaction's rate is how fast an unreacted site is converted for good, if that were its only reaction. A product can fall back until its by-product leaves, or until a further step uses it up, which is assumed to take a second. Only the time that a site spends unreacted is counted, so a rate can exceed that step's. A reaction with no barrier, whose product lies below the bound molecule, is taken straight from the gas, with no wait as that molecule, so its rate is an upper limit. An H atom that splits off an arriving molecule on a metal is assumed not to return. The rate includes the wait for a molecule, so it can't exceed the collisions, and methods that all reach that limit may still differ on the barrier. Tunnelling, other conformers and a weakly bound molecule's free gliding are left out, so the spread isn't the whole error. These are single steps on an ideal face, and not rates of growth.", "celsius": [150, 250, 350], "pressures_Pa": {"precursor": 10}}, "surfaces": {"Ru(0001)": {"is": "bare Ru(0001)", "work_function_eV": {"r²SCAN+rVV10": 5.15}}, "SiO₂": {"is": "amorphous SiO₂ with 4.1 OH per nm²", "note": "This is one patch of 1.5 nm² of one glass, whose sites differ from each other and from other patches'. It has strained small rings, and hollows about 5 Å deep.", "its_form_here": "These are the values of another form of the surface, 0.02 eV below the prepared one in r²SCAN+rVV10, to which it relaxed once a molecule was taken off.", "slab's_band_edges_from_the_vacuum_eV": {"r²SCAN+rVV10": {"highest_filled": -7.93, "lowest_empty": -1.73}, "HSE06-D3(BJ)": {"highest_filled": -8.87, "lowest_empty": -1.54}}}}, "precursor_on_the_clean_surfaces": {"Ru(0001)": {"cell": "1.01 nm², 64 atoms before the gas, 3×3 k-points and 510 eV", "doubts": ["Some of these results are doubtful; see the notes after them."], "whole_molecule": {"held_by": "no bond or hydrogen bond, going by distances", "shortest_distances_Å": {"its H to the face's Ru": 1.97}, "its_most_stretched_bond": "C–H, by 7%", "bader_charge_of_the_bound_molecule_e": 0.05, "binding_energy_eV": {"r²SCAN+rVV10": -1.07, "rev-vdW-DF2": -0.83, "optB88-vdW": -0.94, "spread": "0.24 eV (22%)"}, "vibrations": "calculated", "desorption": {"log10_prefactor_per_second_at_250_C": 18.0, "log10_rate_constant_per_second": {"r²SCAN+rVV10": [5.3, 7.7, 9.4], "rev-vdW-DF2": [8.2, 10.1, 11.4], "optB88-vdW": [6.8, 9.0, 10.4], "spread": [2.9, 2.4, 2.0]}}}, "fastest_reaction_by_r²SCAN+rVV10_at_250_C": {"equation": "SiH₃(NiPr₂) → SiH₂(NiPr₂)* + H*", "doubts": ["Some of these results are doubtful; see the notes after them."], "sort": "scission of its Si–H bond", "bader_charge_of_the_gas's_atoms_at_its_end_e": 0.14, "reaction_energy_eV": {"r²SCAN+rVV10": -4.22, "rev-vdW-DF2": -3.67, "optB88-vdW": -3.46, "spread": "0.76 eV (18%)"}, "vibrations": "calculated", "notes_on_the_results": {"doubts": ["No barrier was found on the path to its product, so its rate is an upper limit."]}}, "log10_rate_of_the_fastest_reaction_per_site_per_second": {"r²SCAN+rVV10": [4.3, 4.3, 4.3], "rev-vdW-DF2": [4.3, 4.3, 4.3], "optB88-vdW": [4.3, 4.3, 4.3], "spread": [0.0, 0.0, 0.0]}, "other_reactions": [{"equation": "SiH₃(NiPr₂) → SiH₃* + NiPr₂*", "no_result": "DFT followed it, but its top, its product or its rate was unsound, so its values are left out. As calculated it wasn't clearly faster than those that are given, though it might be."}], "notes_on_the_results": {"doubts": ["The search for poses also met a reacted state (SiH₃(NiPr₂) → SiC₆H₁₄N* + H* + H* + H*) at about -4.6 eV in r²SCAN+rVV10, below the bound molecule and every product on the surface that is given. No path to it is given, so the molecule may be held more firmly than these values and rates suggest."]}}, "SiO₂": {"cell": "1.45 nm², 101 atoms before the gas, 1×1 k-points and 540 eV", "whole_molecule": {"held_by": "1 hydrogen bond between its N and the face's H", "shortest_distances_Å": {"its N to the face's H": 1.6}, "bader_charge_of_the_bound_molecule_e": 0.12, "binding_energy_eV": {"r²SCAN+rVV10": -1.1, "rev-vdW-DF2": -1.06, "optB88-vdW": -1.37, "HSE06-D3(BJ)": -1.13, "ωB97M-V": -1.09, "spread": "0.31 eV (28%)"}, "vibrations": "calculated", "desorption": {"log10_prefactor_per_second_at_250_C": 19.4, "log10_rate_constant_per_second": {"r²SCAN+rVV10": [7.3, 9.7, 11.2], "rev-vdW-DF2": [7.8, 10.0, 11.5], "optB88-vdW": [4.0, 7.0, 9.0], "HSE06-D3(BJ)": [6.9, 9.3, 10.9], "ωB97M-V": [7.4, 9.7, 11.3], "spread": [3.8, 3.0, 2.5]}}}, "fastest_reaction_by_r²SCAN+rVV10_at_250_C": {"equation": "O–H* + SiH₃(NiPr₂) → O–SiH₃* + HNiPr₂", "sort": "exchange of its NiPr₂ with the face's O–H", "lengths_at_its_top_Å": {"O–H, parting": 2.19, "H–N, forming": 1.02, "Si–O, forming": 1.8}, "barrier_eV": {"r²SCAN+rVV10": 0.22, "rev-vdW-DF2": 0.26, "optB88-vdW": 0.29, "HSE06-D3(BJ)": 0.21, "ωB97M-V": 0.2, "spread": "0.09 eV (41%)"}, "top_eV": {"r²SCAN+rVV10": -0.88, "rev-vdW-DF2": -0.79, "optB88-vdW": -1.09, "HSE06-D3(BJ)": -0.92, "ωB97M-V": -0.89, "spread": "0.30 eV (34%)"}, "reaction_energy_with_the_by_product_in_the_gas_eV": {"r²SCAN+rVV10": -0.7, "rev-vdW-DF2": -0.66, "optB88-vdW": -0.7, "HSE06-D3(BJ)": -0.69, "ωB97M-V": -0.69, "spread": "0.04 eV (6%)"}, "desorption_barrier_of_the_by_product_eV": {"r²SCAN+rVV10": 0.43, "rev-vdW-DF2": 0.38, "optB88-vdW": 0.67, "HSE06-D3(BJ)": 0.51, "ωB97M-V": 0.5, "spread": "0.29 eV (67%)"}, "vibrations": "calculated", "log10_prefactor_per_second_at_250_C": 12.5}, "log10_rate_of_the_fastest_reaction_per_site_per_second": {"r²SCAN+rVV10": [4.3, 3.9, 3.0], "rev-vdW-DF2": [4.2, 3.3, 2.4], "optB88-vdW": [4.3, 4.3, 4.1], "HSE06-D3(BJ)": [4.3, 4.1, 3.4], "ωB97M-V": [4.3, 4.0, 3.1], "spread": [0.1, 1.0, 1.7]}, "other_reactions": [{"equation": "O–H* + SiH₃(NiPr₂) → O–SiH₂(NiPr₂)* + H₂", "r²SCAN+rVV10": {"top_eV": 0.51, "reaction_energy_with_the_by_product_in_the_gas_eV": -1.54, "the_same_with_the_product_settled_to_a_lower_form_which_the_rates_do_not_use_eV": -1.64}}]}}, "comparison": {"about": "These are calculated steps on ideal slabs, and no forecast of whether or where a film grows, even where the methods agree. A rule that we built on such steps called 22 of 50 published cases of selective deposition rightly (44%), where always saying “no selectivity” gets 25. What follows comes from the same states as the rates above. The precursor's uptake is how often an empty site gains it for at least a second. Where the bound molecule stays that long, every collision is assumed to count, less any that a calculated saddle before that state turns back. Otherwise it's the collisions times the chance of its likeliest reaction that leaves its central atom there. It has a range where a product can fall back or carry that atom off, or where the whole molecule, if it ignored its neighbours, would fill most sites but leaves within a second, as the further step that uses that state up takes a second or no time. Where r²SCAN+rVV10 has a by-product leave within that second, its calculated exit is the further step, and gives no range.", "log10_of_the_precursor's_uptake_on_Ru(0001)_over_that_on_SiO₂": {"r²SCAN+rVV10": [0.0, 0.4, 1.2], "rev-vdW-DF2": [0.1, 1.0, 1.9], "optB88-vdW": [0.0, 0.0, 0.1], "spread": [0.1, 1.0, 1.8]}, "at_250_C": "By r²SCAN+rVV10, on Ru(0001) the precursor is taken up by reacting (SiH₃(NiPr₂) → SiH₂(NiPr₂)* + H*), at about 10^4 s⁻¹. On Ru(0001) DFT didn't search for a barrier on the way to that path's start, so the rate may be too high. On SiO₂ the precursor is taken up by reacting (O–H* + SiH₃(NiPr₂) → O–SiH₃* + HNiPr₂), at about 10^4 s⁻¹. Its calculated uptake is within tenfold on the two by r²SCAN+rVV10 and optB88-vdW, but at least tenfold faster on Ru(0001) by rev-vdW-DF2. It's over 1 s⁻¹ on both by all 3 methods."}, "run_times": {"about": "Measured hours of all the calculations that this pair draws on, most of which other records share. A card is a GPU.", "programs": ["dft", "dft", "PET-MAD-S 1.6.0", "simple-dftd3 1.7"], "r²SCAN+rVV10": {"core_hours": 296.52}, "rev-vdW-DF2": {"core_hours": 19.04}, "optB88-vdW": {"core_hours": 16.5}, "HSE06-D3(BJ)": {"core_hours": 17.78}, "ωB97M-V": {"core_hours": 60.2, "card_hours": 0.01}, "searches, and other runs": {"core_hours": 105.78, "card_hours": 0.07}}}